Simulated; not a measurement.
{"formula": "LaY2AlN", "space_group": "P4/mmm", "property": "plasma frequency and Fermi velocity", "method": {"name": "r²SCAN", "program": "The DFT code and BoltzTraP2 26.3.1", "known_error": "In our tests on 28 metals, its plasma frequencies missed the measured ones by 13% in the median and were mostly too high, most of all in the magnets Fe and FeSn, at 1.7 and 2.6 times the measured."}, "notes": ["BoltzTraP2 interpolated the bands from 180 irreducible k-points. The sums over the Fermi surface are at 300 K, without spin–orbit coupling. The plasma frequency is Drude's, unscreened. All electrons are taken to have one mean free path λ, which isn't calculated. Correlations that make electrons heavier are left out."], "structure": {"cell": {"a": 4.816, "c": 5.044}, "sites": [["La", "1a", 0, 0, 0], ["Y", "2e", 0, 0.5, 0.5], ["Al", "1c", 0.5, 0.5, 0], ["N", "1b", 0, 0, 0.5]], "relaxed_in": "r²SCAN", "starting_structure": "a calculated one from the Alexandria database"}, "values": {"plasma_frequency_eV": 3.11, "rms_fermi_velocity_1e5_m_per_s": 4.59, "resistivity_times_mean_free_path_1e-16_ohm_m2": 23.5, "lowest_plasma_frequency_eV": 2.98, "highest_plasma_frequency_eV": 3.17, "resistivity_times_mean_free_path_along_best_axis_1e-16_ohm_m2": 22.7, "resistivity_times_mean_free_path_along_worst_axis_1e-16_ohm_m2": 25.6}, "ground_state": {"method": "r²SCAN", "program": "dft", "energy_above_hull_meV_per_atom": 65, "magnetic_order": "none"}, "notes_on_the_results": {"notes": ["The plasma frequency is 3.17 eV in the ab plane and 2.98 along c, with a root mean square of 3.11. On their own k-mesh, these sums have 0.41 states per eV and atom at the Fermi level.", "The resistivity times λ is 22.7 × 10⁻¹⁶ Ω m² in the ab plane and 25.6 along c, with a harmonic mean of 23.5."]}, "run_times": {"this_property": ["r²SCAN single point with band energies, 3 runs (5 atoms, 360 k-points): from 11 s (bands at 70 k-points) to 18 s (bands at 320 k-points) on 4 vCPUs (AMD EPYC), summing to 42 s.", "BoltzTraP2, band interpolation and Boltzmann transport, 2 runs (5 atoms, 5 bands): 2 s (70 irreducible k-points) and 2 s (180 irreducible k-points) on 4 vCPUs (AMD EPYC).", "Together these used 3.1 vCPU-minutes."]}}